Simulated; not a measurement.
{"formula": "NaVO3", "space_group": "Pnma", "property": "elastic stiffness", "method": {"name": "r²SCAN, from the stresses under strains of about 1% with the atoms relaxed, at 0 K", "program": "dft", "known_error": "In our tests of r²SCAN on semiconductors and insulators without moments, the bulk modulus was typically 6% from the measured one (167 crystals), and the shear modulus 4%, mostly too high (57)."}, "notes": ["The constants are the independent ones, in Voigt's notation, with x along a and y in the plane of a and b.", "The first three moduli are a polycrystal's, as Hill's means of Reuss's and Voigt's bounds, and they give the sound speeds and the Debye temperature. The hydrostatic bulk modulus is a single crystal's, in the limit of zero pressure. The minimum conductivity is Cahill's estimate of what vibrations alone would carry in the same solid fully disordered, at high temperature, and isn't the crystal's.", "An elastically stable crystal can still have unstable vibrations.", "The remaining notes are on the crystal's structure and ground state.", "A real form can lie above another if it is made at high pressure or temperature. DFT can also misrank two forms, as r²SCAN puts rutile above anatase, and hcp Co above bcc.", "In a chromate or an alkali metal's vanadate, the gap in r²SCAN can be too wide, as four were by 15 to 23% in our tests."], "caution": "Some of these results are doubtful; see the notes after them.", "values": {"bulk_modulus_GPa": 36.4, "shear_modulus_GPa": 23.0, "young_modulus_GPa": 57.0, "poisson_ratio": 0.24, "elastically_stable": true, "elastic_constants_GPa": {"C11": 71.2, "C12": 51.2, "C13": 13.2, "C22": 139, "C23": 15.9, "C33": 33.0, "C44": 34.6, "C55": 15.4, "C66": 22.0}, "density_g_per_cm3": 2.96, "hydrostatic_bulk_modulus_GPa": 27.8, "bulk_modulus_bounds_GPa": [27.8, 44.9], "shear_modulus_bounds_GPa": [20.8, 25.3], "universal_anisotropy_index": 1.7, "bulk_over_shear_modulus": 1.58, "young_moduli_along_x_y_z_GPa": [50.6, 101, 30.2], "linear_compressibilities_along_x_y_z_per_TPa": [8.36, 1.09, 26.4], "longitudinal_sound_speed_km_per_s": 4.76, "transverse_sound_speed_km_per_s": 2.79, "mean_sound_speed_km_per_s": 3.09, "debye_temperature_K": 385, "minimum_lattice_thermal_conductivity_W_per_m_K": 1.0}, "measured": ["Measured: density 2.92 g/cm³ (β, metamunirite, calculated from unit cell, X-ray).", "Measured: density 2.877 g/cm³ (β, metamunirite, synthetic, specific gravity)."], "structure": {"cell": {"a": 14.3, "b": 3.591, "c": 5.336}, "sites": [["Na", "4c", 0.1722, 0.25, 0.1171], ["V", "4c", 0.4142, 0.25, 0.0749], ["O", "4c", 0.0524, 0.25, 0.4997], ["O", "4c", 0.3152, 0.25, 0.9128], ["O", "4c", 0.3893, 0.25, 0.373]], "relaxed_in": "r²SCAN", "starting_structure": "a measured one from the Crystallography Open Database"}, "ground_state": {"method": "r²SCAN", "program": "dft", "energy_above_hull_meV_per_atom": 10, "magnetic_order": "none"}, "notes_on_the_results": {"notes": ["The crystal is so anisotropic that its polycrystal's bulk modulus, and what follows from that, is only a rough guide.", "The remaining notes are on the crystal's structure and ground state.", "The crystal lies 10 meV per atom above another structure of this formula, one from the Materials Project in space group C2/c."]}, "run_times": {"this_property": ["r²SCAN relaxation in a fixed cell for the elastic constants, 7 runs (20 atoms, 70 k-points): from 18 s (4 steps) to 75 s (6 steps) on 4 vCPUs, summing to 5.2 min."]}}